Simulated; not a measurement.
{"formula": "Zr5NbFe4", "space_group": "P4/mmm", "property": "magnetocrystalline anisotropy and orbital moments", "method": {"name": "r²SCAN with spin–orbit coupling, in the projected form, by second variation, summed by tetrahedra", "program": "dft", "known_error": "On 20 ferromagnetic metals in our tests, given their measured structures and orders, it had the measured easy direction for 16 and the anisotropy constant within a factor of two for 10, but another order can reverse its sign. r²SCAN has no unique form for spins that can tilt. On 60 random magnets with small cells, in the DFT code but with smearing, older PAW data and coarser k-meshes, the spin–orbit part in its multicollinear form, which we trust less, differed from the projected form's by a median of 21%, and had the other sign for 6. In the projected form, second variation came within 10% of self-consistent runs for 56 of the 58 of those that had both."}, "notes": ["The anisotropy is for 0 K, and includes the dipolar energy. We haven't tested the orbital moments against measurements.", "The remaining notes are on the crystal's structure and ground state.", "r²SCAN puts the magnetic metals Cr, Fe and Co too low in energy beside many of their compounds, so one that has been made can seem unstable, most of all where that element is among its competing phases.", "r²SCAN can give a metal moments that are too large, or that the real one lacks, and can choose the wrong order."], "structure": {"cell": {"a": 3.212, "c": 16.572}, "sites": [["Zr", "1a", 0, 0, 0], ["Zr", "2g", 0, 0, 0.1898], ["Zr", "2g", 0, 0, 0.3797], ["Nb", "1d", 0.5, 0.5, 0.5], ["Fe", "2h", 0.5, 0.5, 0.0952], ["Fe", "2h", 0.5, 0.5, 0.2866]], "relaxed_in": "r²SCAN", "starting_structure": "a guess, made by putting other elements into a known structure and scaling its cell"}, "values": {"anisotropy_constant_MJ_per_m3": -0.033, "anisotropy_energy_meV_per_magnetic_atom": -0.0089, "easy_plane_at_right_angles_to": "c", "direction_is_clear_of_the_k_point_error": false, "orbital_moments_μB": {"spins along c": {"Zr3": -0.011, "Nb": -0.014, "Fe1": 0.025, "Fe2": 0.029}, "spins along a": {"Zr3": -0.012, "Nb": -0.009, "Fe1": 0.025, "Fe2": 0.033}}}, "ground_state": {"method": "r²SCAN", "program": "dft", "energy_above_hull_meV_per_atom": 127, "magnetic_order": "antiferromagnetic"}, "notes_on_the_results": {"notes": ["In the calculated order, spins are opposed in all of the Fe1–Fe1 pairs at 3.16 Å and in all of the Fe1–Fe2 pairs at 3.17 Å. An element's sites are numbered as they come in the structure. The real crystal's pattern can be another.", "Spin–orbit coupling is added to the collinear state by second variation. In r²SCAN the spin moments within atomic spheres are Zr3 ±0.23, Nb ±0.08, Fe1 ±1.54, Fe2 ±1.63 μB.", "The spins come out lying in the plane at right angles to c. Along c they cost 0.0089 meV per magnetic atom more, so K = −0.0334 MJ/m³, to within about 0.0191 from the k-points and how they are summed. K is too near its error, so which direction is easier isn't settled.", "In meV per magnetic atom, the energy along a less that along c is made of +0.0166 from spin–orbit coupling in second variation with smearing, −0.0102 from removing the smearing and −0.0154 from the dipolar fields between the atoms (without a sample's shape). Half the change in each element's spin–orbit energy is Zr +0.0480, Nb −0.0132, Fe −0.0154. That splits what two elements cause together equally between them, and would add up to the first part if second order were exact. The shares leave out what removing the smearing adds, so they are at best a rough guide to which element causes the anisotropy.", "Orbital moments are means over a site's atoms, projected on orthogonalised (Löwdin) atomic orbitals, in second variation, and positive where parallel to the atom's spin.", "The dipolar part is summed over the spin density of the run without spin–orbit coupling. It leaves out each atom's field on itself, taking an atom to be all the points that lie nearest to it. With touching spheres as the atoms, it would be −0.0133 meV per magnetic atom, in place of −0.0154.", "In its projected form, r²SCAN sees the spin density only along the direction that is being tested, so a tilt of the spins away from that direction has no exchange field.", "The finest k-mesh has 1,296 points. The directions' energies are summed on it by tetrahedra, which have no smearing but converge more slowly with the k-mesh. The density, the spin and orbital moments and the elements' shares have a Gaussian smearing of 0.1 eV. The PAW data and the cutoff, of 561 eV, are the defaults of the DFT code."]}, "run_times": {"this_property": ["r²SCAN single point (20 atoms, 162 k-points, spin-polarised): 92 s on 8 vCPUs (Intel Xeon).", "NumPy and SciPy, dipolar sum over the spin density: 17 s on 8 vCPUs (Intel Xeon).", "r²SCAN single point with force-theorem magnetic anisotropy, continued from the converged state, 2 runs (20 atoms, 162 k-points, spin-polarised): 3.3 min and 9.4 min (1,296-point k-mesh for the non-self-consistent bands) on 8 vCPUs (Intel Xeon).", "Together these used 1.9 vCPU-hours."]}}